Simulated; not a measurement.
{"formula": "Ti5In3", "space_group": "Cmmm", "property": "relaxed structure and formation energy", "method": {"name": "r²SCAN", "program": "dft", "known_error": "On alloys and other crystals with few anions or none in our tests, it missed measured formation enthalpies by 0.05 eV per atom and volumes by 1.5% on average. Its competing phases and elements may have used any of our builds. Put on one zero, their energies agreed within 0.13 meV per atom in nine of ten, but about one magnetic run in fifty ended in another state."}, "notes": ["A learned potential took the relaxation's first steps, and DFT finished it. No distortion of lower symmetry was looked for, except any that an order of spins or orbitals brings, so the crystal may be unstable against one.", "The hull is built from a list of measured and predicted phases of these elements, in the same method. Most of those were relaxed by a learned potential and then loosely by DFT, which in a few left the potential's cell as it was.", "In our tests the cohesive energies of 22 transition metals missed by 0.4 eV per atom on average, and a compound carries its elements' errors in proportion.", "The states at the Fermi level are averaged over about 0.1 eV.", "A label such as Ti1 counts that element's sites, in the structure's order.", "The formation energy is relative to ω-Ti (lower in r²SCAN than its usual form) and tetragonal In.", "r²SCAN can give a metal moments that are too large, or that the real one lacks, and can choose the wrong order."], "values": {"formation_energy_eV_per_atom": -0.21, "energy_above_hull_meV_per_atom": 26, "cohesive_energy_eV_per_atom": 4.04, "band_gap_eV": 0.0, "states_at_fermi_level_per_eV_per_atom": 0.56, "unenhanced_sommerfeld_coefficient_mJ_per_K2_per_mol_of_atoms": 1.33, "density_g_per_cm3": 6.4, "volume_Å3_per_atom": 18.93, "magnetic_order": "ferromagnetic", "kind_of_order_is_decided_in_this_method": true, "net_moment_μB_per_formula_unit": 5.67, "dimensions_of_bonding": 3, "is_polar": false, "nearest_neighbours_Å": {"Ti–In": 2.9, "Ti–Ti": 2.92}, "neighbours": {"Ti1": "4 In at 2.90 Å and 8 Ti (4 at 2.92 and 4 at 3.07 Å) [cuboctahedron]", "Ti2": "6 Ti (4 at 2.96 and 2 at 3.07 Å) and 6 In (4 at 2.96 and 2 at 3.07 Å) [cuboctahedron]", "Ti3": "6 Ti (2 at 2.92 and 4 at 2.96 Å) and 6 In (2 at 2.97, 2 at 3.00 and 2 at 3.16 Å) [cuboctahedron]", "In1": "8 Ti (4 at 3.00 and 4 at 3.07 Å) and 4 In at 3.01 Å [cuboctahedron]", "In2": "10 Ti at 2.90 to 3.16 Å and 2 In at 3.01 Å [cuboctahedron]"}, "lowest_mixture_of_other_formulas": [{"formula": "Ti2In", "space_group": "I4/mmm", "share_of_atoms": 0.75, "formation_energy_eV_per_atom": -0.227, "structure_is_from": "OQMD"}, {"formula": "TiIn", "space_group": "P4/mmm", "share_of_atoms": 0.25, "formation_energy_eV_per_atom": -0.263, "structure_is_from": "the Materials Project"}], "energy_above_that_mixture_meV_per_atom": 26}, "structure": {"cell": {"a": 8.664, "b": 8.676, "c": 4.03}, "sites": [["Ti", "2a", 0, 0, 0], ["Ti", "4e", 0.25, 0.25, 0], ["Ti", "4j", 0, 0.2431, 0.5], ["In", "2b", 0.5, 0, 0], ["In", "4h", 0.2413, 0, 0.5]], "relaxed_in": "r²SCAN", "before_relaxation": {"source": "a calculated one from the Alexandria database", "space_group": "Cmmm", "cell": {"a": 8.475, "b": 8.519, "c": 4.154}, "sites": [["Ti", "2a", 0, 0, 0], ["Ti", "4e", 0.25, 0.25, 0], ["Ti", "4j", 0, 0.2344, 0.5], ["In", "2b", 0.5, 0, 0], ["In", "4h", 0.2471, 0, 0.5]]}}, "notes_on_the_results": {"notes": ["Learned potentials relaxed some other structures of this formula and put them higher, and DFT didn't calculate them, so one may still be lower. The nearest are in space groups I4/mcm and P6_3/mcm, and are estimated to lie about 25 and 50 meV per atom higher.", "The relaxed crystal is itself among the listed phases, one from Alexandria."]}, "run_times": {"relaxation_and_ground_state": ["The learned potential PET-MAD, first guess at the structure, which DFT may not use (8 atoms): 15 s on 4 vCPUs (AMD EPYC).", "r²SCAN single point, 7 runs (8 atoms): from 8 s (192 k-points, light settings) to 24 s (192 k-points, spin-polarised, light settings) on 4 vCPUs (AMD EPYC), summing to 2.0 min.", "r²SCAN single point, 16 runs (spin-polarised): from 10 s (16 atoms, 96 k-points, light settings) to 61 s (16 atoms, 300 k-points) on 16 vCPUs (AMD EPYC), summing to 5.0 min.", "r²SCAN relaxation, 3 runs (spin-polarised): from 17 s (8 atoms, 250 k-points, 6 steps) to 81 s (16 atoms, 126 k-points, 12 steps) on 16 vCPUs (AMD EPYC), summing to 2.0 min.", "r²SCAN single point with band energies (8 atoms, 600 k-points, bands at 240 k-points, spin-polarised): 18 s on 16 vCPUs (AMD EPYC).", "Together these used 2.1 vCPU-hours."]}}